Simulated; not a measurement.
{"formula": "HgAl2S4", "space_group": "I-4", "property": "Seebeck coefficient against doping and temperature", "of": {"carriers": "holes"}, "method": {"name": "Boltzmann equation at a constant relaxation time, on r²SCAN's bands with spin–orbit coupling", "program": "The DFT code and BoltzTraP2 26.3.1", "known_error": "In our only tests with gaps over 1 eV in r²SCAN, on three oxides and TiCoSb, whose gaps reach 2.2 eV, it fell short of all 14 measured coefficients, typically by a third."}, "notes": ["BoltzTraP2 interpolated the bands from 246 k-points that symmetry leaves distinct, and misses further points near the edges by about 1 meV.", "Each mass is that of one parabolic band with as many holes and the same conductivity or Seebeck coefficient.", "The values without an axis are for grains of all orientations side by side.", "While one sign of carrier conducts, the coefficient depends on how the relaxation time changes with energy, and not on its length. The second set of values has scattering in proportion to the density of states, which in doped crystals missed measurements by more, nearly always falling short, and sometimes had the wrong sign.", "Doping only moves the Fermi level in the static crystal's bands, which is crude at 10²¹ per cm³. Phonon drag and polarons are left out, and whether the crystal can be so doped or so heated isn't calculated.", "The remaining notes are on the crystal's structure and ground state.", "The gap in r²SCAN is typically 20 to 30% too narrow, by our tests."], "caution": "Some of these results are doubtful; see the notes after them.", "values": {"net_doping_per_cm3": [1e+18, 1e+19, 1e+20, 1e+21], "seebeck_coefficient_microvolt_per_K": {"300 K": [746, 548, 352, 172], "600 K": [816, 618, 420, 223], "900 K": [847, 649, 450, 252]}, "seebeck_coefficient_with_scattering_by_density_of_states_microvolt_per_K": {"300 K": [645, 447, 255, 101], "600 K": [773, 574, 378, 195], "900 K": [833, 635, 437, 245]}, "seebeck_coefficient_by_axis_microvolt_per_K": {"a": {"300 K": [745, 547, 352, 172], "600 K": [818, 620, 422, 225], "900 K": [851, 652, 454, 256]}, "c": {"300 K": [747, 549, 354, 173], "600 K": [812, 614, 415, 217], "900 K": [839, 641, 442, 243]}}, "conductivity_over_relaxation_time_1e18_per_ohm_m_s": {"300 K": [0.012, 0.12, 1.2, 11], "600 K": [0.0084, 0.084, 0.84, 7.9], "900 K": [0.0066, 0.066, 0.66, 6.3]}, "conductivity_over_relaxation_time_by_axis_1e18_per_ohm_m_s": {"a": {"300 K": [0.012, 0.12, 1.2, 11], "600 K": [0.0086, 0.086, 0.86, 8.1], "900 K": [0.0069, 0.069, 0.69, 6.6]}, "c": {"300 K": [0.011, 0.11, 1.1, 10], "600 K": [0.008, 0.08, 0.79, 7.4], "900 K": [0.0061, 0.061, 0.61, 5.8]}}, "fermi_level_below_the_valence_band_top_eV": {"300 K": [-0.15, -0.09, -0.03, 0.04], "600 K": [-0.38, -0.26, -0.14, -0.01], "900 K": [-0.61, -0.44, -0.26, -0.07]}, "conductivity_mass_in_electron_masses": {"300 K": [2.4, 2.4, 2.4, 2.6], "600 K": [3.3, 3.4, 3.4, 3.6], "900 K": [4.2, 4.2, 4.3, 4.5]}, "seebeck_mass_in_electron_masses": {"300 K": [7.1, 7.1, 7.2, 7.5], "600 K": [6.1, 6.1, 6.1, 5.8], "900 K": [5.2, 5.2, 5.1, 4.9]}, "highest_power_factor_over_relaxation_time_1e10_W_per_m_K2_s": {"300 K": 32, "600 K": 39, "900 K": 40}, "doping_at_that_power_factor_per_cm3": {"300 K": 1e+21, "600 K": 1e+21, "900 K": 1e+21}, "seebeck_coefficient_at_that_power_factor_microvolt_per_K": {"300 K": 172, "600 K": 223, "900 K": 252}, "gap_of_these_bands_eV": 2.48}, "structure": {"cell": {"a": 5.581, "c": 10.233}, "sites": [["Hg", "2a", 0, 0, 0], ["Al", "2b", 0, 0, 0.5], ["Al", "2c", 0, 0.5, 0.25], ["S", "8g", 0.2331, 0.2199, 0.6352]], "relaxed_in": "r²SCAN", "starting_structure": "a measured one from the Crystallography Open Database"}, "ground_state": {"method": "r²SCAN", "program": "dft", "energy_above_hull_meV_per_atom": 0, "magnetic_order": "none"}, "notes_on_the_results": {"notes": ["The bands have a gap of 2.48 eV, against a gap of 2.49 eV without spin–orbit coupling.", "Within 0.3 eV of their top, the valence bands have maxima at a point near k = (0.1, 0.6, 0) (4 valleys, in one spin–orbit branch), at a point near k = (0.13, 0.57, 0) (4 valleys, in one spin–orbit branch, 0.01 eV lower), at Γ (one valley, 0.11 eV lower), at Γ (one valley, 0.16 eV lower) and further off at other points. Here k is in the reciprocal axes of the conventional cell. Valleys with a barrier of under 15 meV between them count as one. Where the coupling parts the spins, a valley that is named for a point may lie beside it.", "The highest power factor is sought among the dopings of 10¹⁷ to 10²¹ per cm³ that give the coefficient the carriers' own sign, and leave the Fermi level within 0.5 eV of the gap. At 300, 600 and 900 K it is still rising at one of those limits."]}, "run_times": {"this_property": ["r²SCAN+SOC single point with band energies, 3 runs (7 atoms, 4×4×4 k-mesh): from 5 s (bands at 39 k-points) to 19 s (bands at 223 k-points) on 16 vCPUs (AMD EPYC), summing to 30 s.", "BoltzTraP2, band interpolation and Boltzmann transport (7 atoms, 14 bands, 246 irreducible k-points): 6 s on 4 vCPUs (AMD EPYC).", "BoltzTraP2, band interpolation and search for valleys (7 atoms, 14 bands, 246 irreducible k-points): 3 s on 4 vCPUs (AMD EPYC).", "Together these used 8.6 vCPU-minutes."]}}